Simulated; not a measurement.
{"formula": "InTaO4", "space_group": "P2/c", "property": "the thermal expansion, the Grüneisen parameter, and the volume and bulk modulus when warm", "method": {"name": "quasi-harmonic phonons, starting from the crystal as relaxed in r²SCAN", "program": "The DFT code; the learned potential PET-OMAD; the learned potential PET-MAD; the learned potential PET-OMat", "settings": {"functional": "r2SCAN", "axes": false}, "run_in": "r²SCAN", "by_quantity": ["bulk modulus: r²SCAN, Reuss's bound at 300 K", "Grüneisen parameter: r²SCAN, quasi-harmonic to first order, at 300 K", "heat capacity: r²SCAN, quasi-harmonic to first order, at constant pressure, with the electrons' part, if any, at 300 K", "linear thermal expansion: r²SCAN, quasi-harmonic to first order, at 300 K; a mean over directions", "mean linear thermal expansion: r²SCAN, quasi-harmonic to first order; a mean over directions"], "in_general": "Phonons at a few wavevectors are calculated with the crystal pulled and pushed, after relaxing it in the chosen functional. Grüneisen's relation gives the expansion, at the volume of 0 K. Further anharmonicity and magnetic disorder are left out. For 50 simple crystals at 300 K, PBEsol and r²SCAN were typically 5–10% off measurement, and one time in ten a quarter off (Adachi, 2009; Corruccini and Gniewek, 1961; others). The DFT code gives the forces and stresses. Our own scripts take the compliance and the phonons by finite differences, and sum over the modes. Learned potentials, on structures that they relaxed, usually guide the choice of wavevectors and swelling.", "caveats": ["Learned potentials only chose its wavevectors and screened its stability.", "This first-order formula was chosen here over the full quasi-harmonic one because it matched measured expansions better, and this crystal may have been among those compared."]}, "caution": "Some of these results are doubtful; see the notes after them.", "values": {"mean_linear_thermal_expansion_at_300_K_by_r²SCAN_in_10⁻⁶/K": 4.0, "mean_linear_thermal_expansion_from_300_to_1000_K_by_r²SCAN_in_10⁻⁶/K": 5.2, "mean_Grüneisen_parameter_at_300_K_by_r²SCAN": 0.87, "thermal_pressure_coefficient_at_300_K_by_r²SCAN_in_MPa/K": 2.24, "Reuss_bulk_modulus_at_300_K_by_r²SCAN_in_GPa": "185.5 (and 189.8 at 0 K without vibrations)", "heat_capacity_at_constant_pressure_at_300_K_by_r²SCAN_in_J/(K·mol_of_atoms)": 19.0, "volume_at_300_K_with_vibrations_by_r²SCAN_in_Å³_per_atom": "12.18 (and 12.09 without them)", "mean_linear_thermal_expansion_at_300_K_in_the_full_quasi-harmonic_approximation_by_r²SCAN_in_10⁻⁶/K": 4.1, "share_of_the_positive_part_of_the_expansion_at_300_K_that_modes_with_a_negative_Grüneisen_parameter_cancel_by_r²SCAN_in_%": 3}, "structure": {"cell": {"a": 4.843, "b": 5.799, "c": 5.168, "beta": 91.31}, "sites": [["In", "2e", 0, 0.1772, 0.25], ["Ta", "2f", 0.5, 0.6733, 0.25], ["O", "4g", 0.2404, 0.1202, 0.5994], ["O", "4g", 0.2856, 0.3969, 0.0633]], "relaxed_in": "r²SCAN", "starting_structure": "a measured one from the Crystallography Open Database"}, "notes_on_the_results": {"notes": ["Thermal expansion, quasi-harmonic to first order, in the DFT code with r²SCAN. The phonons are frozen waves at one special wavevector, in a supercell of 24 atoms, with the crystal pulled and pushed by up to 0.8%. The wavevectors were chosen by the learned potentials PET-OMAD and PET-MAD, which give 4.0 and 4.1 × 10⁻⁶/K for the mean coefficient, on structures that the potentials relaxed and DFT didn't. In our tests such a set typically missed a denser one's mean coefficient by 1%, and one time in ten by 4%.", "At 300 K the mean linear coefficient is 4.0 × 10⁻⁶/K. The mean coefficient is 1.1 at 100 K, 2.8 at 200 K, 4.7 at 400 K, 5.0 at 500 K, 5.4 at 700 K, 5.6 at 1000 K and 5.7 at 1300 K, and averages 5.2 from 300 to 1000 K. The modes and the stiffness are kept as at 0 K, so a real crystal's coefficient usually rises further when hot.", "At 300 K the coefficient is the mean Grüneisen parameter, 0.87, times the heat capacity, 2.59 J/(K cm³), over three times the bulk modulus, 186.5 GPa by Reuss's bound, all at the volume that zero-point motion gives at 0 K. The first two multiply to the thermal pressure coefficient, by which the pressure rises at fixed volume: 2.24 MPa/K. The full quasi-harmonic approximation, which lets the crystal soften as it swells and here, as a simplification, takes each frequency as a straight line in the strain, gives 4.1 × 10⁻⁶/K, and in insulators tends to overshoot.", "The lowest third of the modes, at 147 cm⁻¹ on average and with 41% of their kinetic energy on Ta, have a Grüneisen parameter of 0.58, and add 1.1 × 10⁻⁶/K to the mean coefficient. For the middle third (331 cm⁻¹, 84% on O) those are 0.84 and 1.4, and for the highest (614 cm⁻¹, 97% on O) 1.44 and 1.5. In our test, a finer set of wavevectors typically moved such a parameter by under 0.1, but by up to 0.4, and a frequency by up to 6%. Modes with a negative Grüneisen parameter cancel 3% of what the rest adds.", "Zero-point motion changes the static crystal's volume by +0.55%, and warming to 300 K by a further +0.18%, which makes 12.18 Å³ per atom. That takes the bulk modulus from the static crystal's 189.8 GPa to 185.5. The heat capacity at 300 K is 19.0 J/(K·mol of atoms) at constant volume, and 19.0 at constant pressure.", "The calculated modes' frequencies follow, in cm⁻¹ at the volume of 0 K, with each one's Grüneisen parameter under an even pressure in brackets. At q = (1/2, 1/2, 1/2): 2 × 96 (0.32), 2 × 109 (0.34), 2 × 113 (0.65), 2 × 122 (0.85), 2 × 213 (0.56), 2 × 229 (0.78), 2 × 242 (0.49), 2 × 279 (−0.44), 2 × 311 (1.06), 2 × 335 (0.71), 2 × 399 (1.97), 2 × 422 (1.54), 2 × 484 (1.36), 2 × 491 (1.55), 2 × 562 (1.67), 2 × 633 (1.48), 2 × 717 (1.30), 2 × 795 (1.07). Here q is in the reciprocal axes of the conventional cell.", "In DFT the crystal is stable at the wavevectors that were calculated, near the volume that zero-point motion gives it, and hasn't been tested elsewhere. It is stable throughout the zone in the learned potentials PET-OMAD, PET-MAD and PET-OMat, on structures that the potentials relaxed and DFT didn't. Left out are defects, melting and other changes of phase, and any anharmonicity beyond the modes' shift with strain."], "on_the_method": {"caveats": ["The wavevectors were chosen by the learned potentials PET-OMAD and PET-MAD, which give 4.0 and 4.1 × 10⁻⁶/K for the mean coefficient, on structures that the potentials relaxed and DFT didn't. In our tests such a set typically missed a denser one's mean coefficient by 1%, and one time in ten by 4%.", "For the middle third (331 cm⁻¹, 84% on O) those are 0.84 and 1.4, and for the highest (614 cm⁻¹, 97% on O) 1.44 and 1.5. In our test, a finer set of wavevectors typically moved such a parameter by under 0.1, but by up to 0.4, and a frequency by up to 6%."]}}, "run_times": {"this_calculation": ["The learned potential PET-OMAD, relaxation, and quasi-harmonic phonons in supercells (12-atom unit cell): 60 s on 4 vCPUs (Intel Xeon).", "The learned potential PET-MAD, relaxation, and quasi-harmonic phonons in supercells (12-atom unit cell): 82 s on 4 vCPUs (Intel Xeon).", "The learned potential PET-OMat, relaxation, and quasi-harmonic phonons in supercells (12-atom unit cell): 60 s on 4 vCPUs (Intel Xeon).", "r²SCAN single point, 46 runs: from 9 s (12 atoms, 144 k-points) to 85 s (24 atoms, 36 k-points) on 4 vCPUs, summing to 22 min.", "Together these used 1.7 vCPU-hours."]}}